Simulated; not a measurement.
{"formula": "Ni2FeSbO6", "space_group": "R3", "property": "electric field gradients and quadrupole couplings", "method": {"name": "r²SCAN+U (U = 2.4 eV on Ni and 2.5 eV on Fe)", "program": "our DFT code", "known_error": "In our tests on 74 crystals, none a known magnet or with a U, 83 quadrupole couplings lay typically 10% from the measured ones, but small ones can be far off, and in four salts with nearly degenerate d orbitals Fe's Mössbauer splittings were mostly 1.6 to 3 times too large."}, "notes": ["The gradients are for atoms at rest. Vzz is the tensor's principal value of largest size. A coupling is the size of eQVzz/h, for the isotope's tabulated quadrupole moment Q (Stone, IAEA, INDC(NDS)-0833, 2021). A site's number counts its element's sites in the structure's order.", "Spin–orbit coupling is left out, which can move the gradients at and beside Sb. In our tests it moved some heavy elements' by next to nothing, and Bi's in Bi₂Se₃ by over half.", "The gradients are those of the magnetic state, whose order, uneven filling of the orbitals or slight distortion can give a site a gradient or an asymmetry that the structure's symmetry forbids. Where it makes a site's atoms differ, the largest is given. An NQR line leaves out the hyperfine field of that order, which would split it.", "The remaining notes are on the crystal's structure and ground state.", "In our tests on oxides, the gap in r²SCAN with a U missed measured ones by 0.5 eV on average, and was about as often too wide as too narrow.", "r²SCAN+U can choose the wrong magnetic order, or give one to a crystal that really has none."], "caution": "Some of these results are doubtful; see the notes after them.", "structure": {"cell": {"a": 5.121, "c": 13.84}, "sites": [["Ni", "3a", 0, 0, 0], ["Ni", "3a", 0, 0, 0.4944], ["Fe", "3a", 0, 0, 0.2048], ["Sb", "3a", 0, 0, 0.6981], ["O", "9b", 0.0356, 0.3519, 0.7664], ["O", "9b", 0.0374, 0.6773, 0.2686]], "relaxed_in": "r²SCAN+U (U = 2.4 eV on Ni and 2.5 eV on Fe)", "starting_structure": "a calculated one from the Alexandria database"}, "values": {"sites": {"Ni1": {"Vzz_1e21_V_per_m2": -0.23, "asymmetry": 0.0, "isotope": "61Ni", "quadrupole_coupling_size_MHz": 0.901, "highest_NQR_line_MHz": 0.451}, "Ni2": {"Vzz_1e21_V_per_m2": 0.066, "asymmetry": 0.0, "isotope": "61Ni", "quadrupole_coupling_size_MHz": 0.257, "highest_NQR_line_MHz": 0.128}, "Fe": {"Vzz_1e21_V_per_m2": 1.78, "asymmetry": 0.0}, "Sb": {"Vzz_1e21_V_per_m2": 1.99, "asymmetry": 0.0, "Vzz_axis": "along c", "isotope": "121Sb", "quadrupole_coupling_size_MHz": 26.1, "highest_NQR_line_MHz": 7.83}, "O1": {"Vzz_1e21_V_per_m2": 8.23, "asymmetry": 0.55, "isotope": "17O", "quadrupole_coupling_size_MHz": 5.1, "highest_NQR_line_MHz": 1.45}, "O2": {"Vzz_1e21_V_per_m2": 5.81, "asymmetry": 0.88, "isotope": "17O", "quadrupole_coupling_size_MHz": 3.6, "highest_NQR_line_MHz": 0.971}}}, "ground_state": {"method": "r²SCAN+U", "program": "our DFT code", "energy_above_hull_meV_per_atom": 21, "magnetic_order": "antiferromagnetic"}, "notes_on_the_results": {"notes": ["By Löwdin's projections, Sb's p orbital along the axis of Vzz holds 0.60 electrons, and the two across it 0.60 each on average. These counts move charge from anions to cations, so they compare only between sites with like neighbours, and to about 0.03 electron. In our tests an imbalance of under 0.2 electron followed the gradient poorly.", "The gradient at Ni1 and Ni2 is less sure than the known error says. In our repeats of gradients over 0.3 × 10²¹ V/m² that passed our other checks, our DFT code's and VASP's sizes differed by over a quarter at 17 of 48 sites of Ni and 12 of 44 of Ir, against 4% of all others.", "Where the asymmetry is near 1, Vzz's sign and axis say little."]}, "run_times": {"this_property": ["Our DFT code, r²SCAN+U single point with electric field gradients (20 atoms, 242 k-points, spin-polarised): 39 s on 16 vCPUs (AMD EPYC).", "Our DFT code, r²SCAN+U single point (20 atoms, 242 k-points, spin-polarised): 41 s on 16 vCPUs (AMD EPYC).", "Together these used 21 vCPU-minutes."]}}